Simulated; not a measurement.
{"formula": "BaSr3P2Br2", "space_group": "Cm", "property": "band gap", "method": {"name": "HSE06, without phonons or spin–orbit coupling, but for the values that name the coupling", "program": "dft", "known_error": "In our tests on 150 semiconductors to which it gave 1 to 4 eV, HSE06 missed the measured gap by 0.3 eV on average, and was up to about 1 eV too narrow in ionic ones."}, "notes": ["Coordinates of k are in the reciprocal axes of the conventional cell."], "structure": {"cell": {"a": 15.112, "b": 4.501, "c": 7.807, "beta": 99.96}, "sites": [["Ba", "2a", 0, 0, 0], ["Sr", "2a", 0.2174, 0, 0.7382], ["Sr", "2a", 0.5089, 0, 0.5046], ["Sr", "2a", 0.7144, 0, 0.2407], ["P", "2a", 0.1117, 0, 0.3754], ["P", "2a", 0.6153, 0, 0.8688], ["Br", "2a", 0.3542, 0, 0.1338], ["Br", "2a", 0.8589, 0, 0.6072]], "relaxed_in": "r²SCAN+rVV10", "starting_structure": "a calculated one, made by putting other elements into a structure from the Materials Project or the Crystallography Open Database and relaxing it with the learned potential PET-OMat"}, "values": {"band_gap_eV": 2.12, "gap_type": "indirect", "valence_top_at": "Γ", "conduction_bottom_at": "zone-boundary point k = (1, 0, 0)", "least_direct_gap_eV": 2.2, "least_direct_gap_at": "zone-boundary point k = (0.5, 0.5, −0.5)", "band_gap_with_spin_orbit_eV": 2.11}, "ground_state": {"method": "r²SCAN+rVV10", "program": "dft", "energy_above_hull_meV_per_atom": 7, "band_gap_eV": 1.66, "magnetic_order": "none"}, "notes_on_the_results": {"notes": ["The gap with spin–orbit coupling is HSE06's, less the 0.01 eV that the coupling takes from the gap in r²SCAN on this structure."]}, "run_times": {"this_property": ["HSE06 single point with band energies (8 atoms, 36 k-points, bands at 7 k-points): 17 s on 16 vCPUs (AMD EPYC).", "r²SCAN single point, 2 runs (8 atoms): 8 s (36 k-points) and 11 s (128 k-points) on 4 vCPUs (AMD EPYC).", "r²SCAN single point with band energies, 3 runs (8 atoms, 36 k-points): from 11 s (bands at 17 k-points) to 16 s (bands at 100 k-points) on 4 vCPUs (AMD EPYC), summing to 42 s.", "r²SCAN+SOC single point with band energies (8 atoms, 36 k-points, with a search for the band edges over many further k-points): 26 s on 16 vCPUs (AMD EPYC).", "Together these used 16 vCPU-minutes.", "Of these, the runs added for a study of the band edges with spin–orbit coupling (methods run: r²SCAN, r²SCAN+SOC) used 11 vCPU-minutes.", "A calculation may also rest on runs that weren't added for it."]}}